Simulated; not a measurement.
{"formula": "Ag2CuP4O12", "space_group": "C2/c", "property": "dielectric response", "method": {"name": "r²SCAN finite displacements for the vibrations and the Born charges, by forces and Berry phases, and HSE06 perturbation theory for the electronic permittivity, at 0 K, in its magnetic order", "program": "dft", "known_error": "In our tests of this method on magnetic insulators in which HSE06 gave a value, most of them with a U, the electronic permittivity was typically 5% from the measured one (12 crystals, whose mean errors reached 10%), and the static one typically 7% (15, many measured at room temperature, whose mean errors reached 21%)."}, "notes": ["Perturbation theory here doesn't take r²SCAN with spin, so the electronic permittivity is HSE06's, on the same structure.", "The indices and the reflectance, at normal incidence, hold well below the gap and above the vibrations, and the polarisability is by Clausius and Mossotti's relation. A single permittivity is a mean over directions, and the single index and the reflectance follow from the mean electronic permittivity. The principal indices are listed lowest first, and the birefringence is their spread.", "Tensors have x along a and y in the plane of a and b, and a Born tensor is that of the atom at its site's listed position, with a row for each direction of the field. An element's sites are numbered in the structure's order.", "The listed frequencies are harmonic, at Γ and transverse, with each degenerate set given once. Stability away from Γ wasn't calculated.", "The remaining notes are on the crystal's structure and ground state.", "r²SCAN can choose the wrong magnetic order, or give one to a crystal that really has none."], "caution": "Some of these results are doubtful; see the notes after them.", "structure": {"cell": {"a": 9.554, "b": 13.109, "c": 7.804, "beta": 95.32}, "sites": [["Ag", "8f", 0.1652, 0.1564, 0.1791], ["Cu", "4e", 0, 0.6389, 0.25], ["P", "8f", 0.1061, 0.1479, 0.6261], ["P", "8f", 0.1331, 0.4251, 0.1703], ["O", "4e", 0, 0.3757, 0.25], ["O", "4e", 0, 0.9025, 0.25], ["O", "8f", 0.0586, 0.1234, 0.4444], ["O", "8f", 0.1117, 0.4626, 0.6446], ["O", "8f", 0.1298, 0.2579, 0.677], ["O", "8f", 0.165, 0.36, 0.0232], ["O", "8f", 0.2465, 0.0855, 0.673]], "relaxed_in": "r²SCAN", "starting_structure": "a calculated one from the Materials Project"}, "values": {"static_permittivity": 7.84, "electronic_permittivity": 2.79, "ionic_permittivity": 5.05, "refractive_index": 1.67, "principal_refractive_indices": [1.66, 1.669, 1.681], "birefringence": 0.021, "reflectance_below_the_gap": 0.063, "electronic_polarisability_Å3_per_formula_unit": 21.7, "static_permittivity_tensor": [[6.97, 0, 1.55], [0, 8.96, 0], [1.55, 0, 7.6]], "electronic_permittivity_tensor": [[2.82, 0, -0.01], [0, 2.78, 0], [-0.01, 0, 2.76]], "born_charges_e": [{"site": "Ag", "mean": 1.35, "tensor": [[1.58, 0.1, -0.04], [-0.04, 1.02, 0], [-0.06, -0.02, 1.44]]}, {"site": "Cu", "mean": 2.11, "tensor": [[1.89, 0, -0.16], [0, 2.74, 0], [0.03, 0, 1.69]]}, {"site": "P1", "mean": 3.82, "tensor": [[3.75, -0.26, -0.05], [-0.35, 3.78, 0.18], [0.28, 0.07, 3.92]]}, {"site": "P2", "mean": 3.77, "tensor": [[4.06, -0.26, 0.34], [-0.64, 3.83, -0.4], [-0.14, 0.41, 3.4]]}, {"site": "O1", "mean": -1.83, "tensor": [[-2.96, 0, 1.03], [0, -1.28, 0], [0.9, 0, -1.25]]}, {"site": "O2", "mean": -1.81, "tensor": [[-2.25, 0, 1.27], [0, -1.22, 0], [1.0, 0, -1.96]]}, {"site": "O3", "mean": -1.54, "tensor": [[-1.33, -0.03, -0.24], [0.05, -1.0, -0.13], [-0.26, -0.2, -2.29]]}, {"site": "O4", "mean": -1.57, "tensor": [[-1.26, -0.46, -0.05], [-0.41, -2.44, 0.05], [0.02, 0.19, -1.02]]}, {"site": "O5", "mean": -1.58, "tensor": [[-1.23, 0.16, 0.03], [0.13, -2.39, -0.54], [-0.09, -0.44, -1.11]]}, {"site": "O6", "mean": -1.55, "tensor": [[-1.3, 0.28, 0.15], [0.29, -1.46, -0.26], [0.21, -0.51, -1.9]]}, {"site": "O7", "mean": -1.92, "tensor": [[-2.62, 0.86, -1.21], [0.96, -1.46, 0.47], [-0.92, 0.2, -1.69]]}], "infrared_active_frequencies_cm-1": [33, 40, 41, 71, 71, 90, 101, 109, 112, 130, 146, 149, 154, 163, 201, 208, 225, 271, 275, 289, 307, 318, 342, 354, 376, 383, 384, 398, 424, 435, 453, 467, 489, 536, 538, 550, 567, 592, 682, 703, 732, 772, 891, 968, 1010, 1050, 1055, 1090, 1094, 1146, 1203, 1227, 1231, 1280], "permittivity_that_each_adds": [0.42, 1.33, 0.03, 0.05, 0.12, 0.02, 0.86, 0.03, 0.07, 0.11, 0.0, 0.02, 0.16, 0.01, 0.03, 0.04, 0.05, 0.02, 0.0, 0.21, 0.0, 0.0, 0.02, 0.02, 0.02, 0.0, 0.03, 0.0, 0.01, 0.0, 0.02, 0.46, 0.06, 0.1, 0.0, 0.02, 0.03, 0.01, 0.01, 0.02, 0.02, 0.0, 0.24, 0.01, 0.1, 0.09, 0.0, 0.0, 0.04, 0.0, 0.04, 0.06, 0.06, 0.01], "other_optical_frequencies_cm-1": [29, 31, 42, 51, 61, 66, 71, 84, 92, 100, 129, 131, 132, 144, 150, 165, 182, 183, 218, 235, 271, 276, 282, 321, 323, 344, 347, 373, 382, 389, 396, 423, 434, 458, 479, 500, 539, 545, 550, 575, 592, 676, 709, 735, 776, 892, 975, 1015, 1049, 1064, 1092, 1096, 1144, 1197, 1228, 1242, 1248], "highest_polar_longitudinal_frequency_cm-1": 1310}, "ground_state": {"method": "r²SCAN", "program": "dft", "energy_above_hull_meV_per_atom": 0, "magnetic_order": "ferromagnetic", "kind_of_order_is_decided_in_this_method": false}, "notes_on_the_results": {"notes": ["Of the 5.05 that the ions add to the mean permittivity, 1.33 comes from the vibration at 40 cm⁻¹ (kinetic energy 70% Ag and 16% O), 0.86 from that at 101 cm⁻¹ (44% O, 34% Ag and 14% P) and 0.46 from that at 467 cm⁻¹ (59% O and 41% P). The lowest vibration that adds 0.1 or more is at 33 cm⁻¹ (95% Ag), and adds 0.42. The polar vibrations' mean frequency, weighted by what each adds and taken over inverse squares, is 61 cm⁻¹.", "The lowest optical vibration's kinetic energy is 83% Ag and 13% O, and the highest one's 56% O and 44% P.", "Where the gap without exact exchange is narrow or closed, as it is here, HSE06's electronic permittivity can be far off.", "The structure's symmetry forbids piezoelectricity.", "For comparison, the crystal was relaxed again and calculated wholly in PBEsol, with a U of 7 eV on Cu. Its volume there is 0.9% larger. Its gap on the k-mesh is then 0.89 eV. That gives a mean electronic permittivity of 3.23 and a static one of 9.84, with the lowest vibration at 22 cm⁻¹. That relaxation, and any run in PBEsol with phonons or Berry phases, count in this record's times, but not in its values.", "The remaining notes are on the crystal's structure and ground state.", "The magnetic order is undecided, since the lowest states are too close to rank with confidence.", "Without a U, the gap in r²SCAN of a compound with moments on an open d shell can be several times too narrow."]}, "run_times": {"this_property": ["r²SCAN finite-difference Γ-point phonons with their ground state, 2 runs (38 atoms, spin-polarised): 35 min (48 k-points) and 2.2 h (192 k-points) on 16 vCPUs (Intel Xeon).", "r²SCAN single point with Berry-phase polarisation, 58 runs (38 atoms, 5×5×5 k-mesh, spin-polarised): 55 s to 7.2 min each on 16 vCPUs, summing to 2.5 h.", "HSE06 single point (38 atoms, 24 k-points, spin-polarised): 93 s on 16 vCPUs (Intel Xeon).", "HSE06 DFPT permittivity and Born charges with their ground state (38 atoms, 24 k-points, further k-points of its own for the field's response, spin-polarised): 21 min on 32 vCPUs (Intel Xeon).", "PBEsol+U single point, 4 runs (38 atoms, spin-polarised): from 16 s to 37 s (both of those: 3×3×3 k-mesh) on 16 vCPUs, summing to 93 s.", "PBEsol+U search for the lowest filling of the orbitals (38 atoms, 8 k-points, spin-polarised, light settings): 3.6 min on 4 vCPUs (Intel Xeon).", "PBEsol+U relaxation, 2 runs (38 atoms, spin-polarised): 10 s (36 k-points, 2 steps) and 1.7 min (3×3×3 k-mesh, 9 steps) on 16 vCPUs.", "PBEsol+U single point with band energies, 2 runs (38 atoms, 80 k-points, spin-polarised): 24 s (bands at 46 k-points) and 39 s (bands at 99 k-points) on 16 vCPUs (AMD EPYC).", "PBEsol+U DFPT Γ-point phonons, permittivity and Born charges with their ground state (38 atoms, 48 k-points, further k-points of its own for the field's response, spin-polarised): 4.4 min on 16 vCPUs (AMD EPYC).", "Together these used 99 vCPU-hours."]}}